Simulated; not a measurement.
{"subject": "A step of wet etching: the Si–Ge bond of SiH–Ge at a corner of a ten-atom cage cut from silicon and capped with H, as on a (111) face, with Si elsewhere, attacked in water by HF, with 3 further water molecules", "context": "The cluster is a free molecule that stands for one site of SiGe, with no lattice to hold it. The etchant is met in dilute HF. Clusters and etchants are crossed systematically, so this needn't be a workable etch, and one step's rate isn't a film's etch rate.", "cluster_smiles": "[SiH2]1[SiH]2[SiH2][SiH]3[SiH2][SiH]1[SiH2][SiH:1]([SiH2]2)[GeH2:2]3", "etchant_smiles": "[FH:3]", "numbered_atoms": "1 is the centre, 2 leaves it, and 3 or an atom like it attacks. Protons on N, O, S and halogens are free to move, so the names are of the starting forms.", "total_charge": 0, "method": {"search": "A learned potential (OrbMol-v2), with a correction for the solvent that we fitted to DFT, searched at random for the complexes, intermediates and saddles, with protons passing directly or by way of the other molecules. It kept only paths on which the named etchant breaks the named bond, though a water may bind the centre too, and which leave the cluster's other bonds whole. So an attack by another of the molecules, on another bond or on a capping group may be faster. Most of that search ran on a quicker network that we taught to copy the potential, which then refined the lowest. All structures are closed shells, so no path by way of radicals, or of the solid's own electrons and holes, was searched.", "structures_and_vibrations": "B3LYP-D4 in PySCF, in a C-PCM continuum of water with SMD's radii (but at least 2 Å for metals), then converged the lowest candidates, followed each saddle downhill to both its ends by relaxations in short steps, and gave the vibrations, by differences of its forces. Its basis is def2-SVP on H to F, and def2-TZVP on heavier atoms without the main groups' f functions, with diffuse functions on N, chalcogens and halogens. Every structure, vibration and energy here is from DFT or beyond. ", "energies": "Final energies are single points by PySCF, in the def2-TZVPD basis with density fitting, in SMD's continuum of water at 25 °C, with SMD18's radii for Br and I and at least 2 Å for each metal. Elements past Kr have def2's scalar-relativistic core potentials, and there is no other relativity, no spin–orbit coupling and no counterpoise correction. The second continuum is C-PCM, with 1.2 times the van der Waals radii (1.32 Å for H, and at least 2.4 Å for metals) and no surface tensions. The values in a vacuum are on the same structures. There most ions with two or more negative charges don't bind their last electrons, which only the basis holds in.", "charges_and_bond_orders": "Charges, Wiberg's bond orders (both in intrinsic atomic orbitals) and frontier levels are ωB97M-V's in SMD. Atoms are numbered by their lines in that point's own structure, and angles are in degrees.", "free_energies": "A free energy adds to each method's energy the zero-point and thermal terms of a rigid rotor and harmonic oscillator, with Grimme's free-rotor entropy for soft modes, at 1 mol/L. Each state is the lowest arrangement that was found for it, with no symmetry number or entropy of conformers, so values are for one bond. Changes of conformer and of hydrogen bonds, the moves of protons away from an intermediate's centre or within the reactants' and products' complexes, and a metal's uptake of water are all taken to be fast.", "barriers_and_rates": "The barrier is the largest rise in free energy along the path, from the separate reactants, their complex, or any intermediate that is reached before that rise's top. B3LYP-D4, with estimated thermal terms, judges which minima off the path are so reached. But where such a minimum seemed deep enough to raise the barrier, and its way in lay within about 30 kJ/mol of that top, ωB97M-V at 25 °C settles it for all methods. Every method's barrier is along the path that is lowest by ωB97M-V, which needn't be its own lowest. Rates are Eyring's, with no tunnelling or recrossing. The continuum is that of pure water at 25 °C at every temperature, which is a rough stand-in for a hot or concentrated bath, and its own entropy is counted in the energy. Bringing molecules together costs a gas's entropy here, so a barrier from the separate reactants probably grows too fast with temperature, by roughly 15 kJ/mol in 100 K, and these rates give no reliable activation energy."}, "known_errors": "These calculations missed their check against measurements, in every method. On 31 measured rates of molecules in water, ωB97M-V's barriers are 13 kJ/mol (17%) off on average, which is over a hundredfold in rate. It orders 49 of 53 clearly different pairs of molecules' rates rightly, but its differences are about as far off as the measured ones are large. Against 19 etch rates of Si, Ge and their compounds, each taken as one site's barrier, it's 27 kJ/mol (30%) off, and orders only 16 of 21 clear pairs rightly, so it doesn't predict selectivities. Its 22 activation energies are 30 kJ/mol (51%) too low on average. No molecule tested an oxidation, fluoride's attack on Si, or any bond of Si or Ge but Si–O, and nothing tested HfO₂, ZrO₂, a low-k film or any III–V compound but AlN. For bonds of Ge, ωB97M-V rightly makes SiGe slower than Si in TMAH, but with a barrier 40 kJ/mol (46%) too high. That of Ge in H₂O₂ is 57 (83%) too high, which wrongly makes it slower than Si there, though it really etches far faster. In our own tests, three new searches in place of the one, with an earlier and less thorough way of following them up, moved 102 barriers by 4 kJ/mol (6%) on average, 13 of them by over 10, and by at most 26. Converging and vibrating the structures again in a triple-zeta basis on every atom moved 21 smaller cases' barriers by 1.2 kJ/mol (1.4%) on average, and by at most 4. The forces leave out the grid's response. Adding it, on a finer grid, moved 34 structures' free energies by 0.3 kJ/mol on average (0.4% of a typical barrier), and by at most 3.", "separate_reactants": {"about": "The zero of every level is the cluster alone at 1 mol/L, and the etchant together with its waters at 1 mol/L, each in the continuum.", "cluster": {"centre": "Si8", "centre's_charge": 0.07, "centre's_neighbours": [{"atoms": "Si8–Ge10", "group": "GeH₂(Si), which leaves", "length_ang": 2.396, "bond_order": 0.99, "charge": 0.1}, {"atoms": "Si8–Si7", "group": "SiH₂(Si)", "length_ang": 2.346, "bond_order": 0.99, "charge": 0.24, "angle_from_the_leaving_atom": 109}, {"atoms": "Si8–Si9", "group": "SiH₂(Si)", "length_ang": 2.346, "bond_order": 0.99, "charge": 0.24, "angle_from_the_leaving_atom": 109}, {"atoms": "Si8–H22", "group": "H", "length_ang": 1.492, "bond_order": 0.96, "charge": -0.08, "angle_from_the_leaving_atom": 110}], "highest_filled_eV": -9.347, "lowest_empty_eV": 0.428}, "etchant_with_its_waters": {"molecules": "HF + 3 H₂O", "highest_filled_eV": -11.694}}, "mechanism": "associative: the centre takes a new group, and the bond breaks afterwards", "lowest_path_found": [{"point": "the reactants' complex", "molecules": "GeSi₉H₁₆ + HF + 3 H₂O", "free_energy_at_25_C_kJ_per_mol": {"ωB97M-V": 27.9, "PBE0-D3(BJ)": 25.8, "r²SCAN-D4": 28.3, "LC-ωPBE-D3(BJ)": 26.1, "ωB97M-V in C-PCM": 39.2}, "energy_without_thermal_terms_by_ωB97M-V_kJ_per_mol": -22.1, "centre": "Si8", "centre's_charge": 0.07, "centre's_neighbours": [{"atoms": "Si8–Ge10", "group": "GeH₂(Si), which leaves", "length_ang": 2.396, "bond_order": 0.99, "charge": 0.1}, {"atoms": "Si8–Si7", "group": "SiH₂(Si)", "length_ang": 2.346, "bond_order": 0.99, "charge": 0.24, "angle_from_the_leaving_atom": 110}, {"atoms": "Si8–Si9", "group": "SiH₂(Si)", "length_ang": 2.347, "bond_order": 0.99, "charge": 0.24, "angle_from_the_leaving_atom": 109}, {"atoms": "Si8–H26", "group": "H", "length_ang": 1.492, "bond_order": 0.96, "charge": -0.08, "angle_from_the_leaving_atom": 110}]}, {"point": "saddle 1", "what": "Between the two ends of its descents, Si8–F11 forms and H31 moves from F11 to O13.", "unstable_mode_per_cm": "84i", "that_mode_mostly_changes": ["F11–H31"], "free_energy_at_25_C_kJ_per_mol": {"ωB97M-V": 84.1, "PBE0-D3(BJ)": 88.9, "r²SCAN-D4": 83.1, "LC-ωPBE-D3(BJ)": 97.6, "ωB97M-V in C-PCM": 99.9}, "energy_without_thermal_terms_by_ωB97M-V_kJ_per_mol": 29.5, "centre": "Si8", "centre's_charge": 0.47, "centre's_neighbours": [{"atoms": "Si8–Ge10", "group": "GeH₂(Si), which leaves", "length_ang": 2.625, "bond_order": 0.66, "charge": -0.14}, {"atoms": "Si8–Si7", "group": "SiH₂(Si)", "length_ang": 2.346, "bond_order": 0.96, "charge": 0.2, "angle_from_the_leaving_atom": 89}, {"atoms": "Si8–Si9", "group": "SiH₂(Si)", "length_ang": 2.345, "bond_order": 0.96, "charge": 0.2, "angle_from_the_leaving_atom": 89}, {"atoms": "Si8–F11", "group": "F", "length_ang": 1.831, "bond_order": 0.32, "charge": -0.67, "hydrogen_bonds_accepted": 1, "angle_from_the_leaving_atom": 178}, {"atoms": "Si8–H26", "group": "H", "length_ang": 1.49, "bond_order": 0.91, "charge": -0.14, "angle_from_the_leaving_atom": 87}], "other_changing_bonds": [{"atoms": "F11–H31", "length_ang": 2.191, "bond_order": 0}]}, {"point": "intermediate 1", "what": "an adduct", "molecules": "GeSi₉H₁₆F⁻ + H₃O⁺ + 2 H₂O", "free_energy_at_25_C_kJ_per_mol": {"ωB97M-V": 80.5, "PBE0-D3(BJ)": 82.6, "r²SCAN-D4": 79.0, "LC-ωPBE-D3(BJ)": 90.9, "ωB97M-V in C-PCM": 96.6}, "energy_without_thermal_terms_by_ωB97M-V_kJ_per_mol": 23.2, "centre": "Si8", "centre's_charge": 0.46, "centre's_neighbours": [{"atoms": "Si8–Ge10", "group": "GeH₂(Si), which leaves", "length_ang": 2.6, "bond_order": 0.68, "charge": -0.13}, {"atoms": "Si8–Si7", "group": "SiH₂(Si)", "length_ang": 2.347, "bond_order": 0.96, "charge": 0.2, "angle_from_the_leaving_atom": 90}, {"atoms": "Si8–Si9", "group": "SiH₂(Si)", "length_ang": 2.346, "bond_order": 0.96, "charge": 0.21, "angle_from_the_leaving_atom": 89}, {"atoms": "Si8–F11", "group": "F", "length_ang": 1.853, "bond_order": 0.31, "charge": -0.66, "hydrogen_bonds_accepted": 1, "angle_from_the_leaving_atom": 176}, {"atoms": "Si8–H26", "group": "H", "length_ang": 1.49, "bond_order": 0.91, "charge": -0.14, "angle_from_the_leaving_atom": 87}]}, {"point": "held point 1", "what": "No lower saddle was found for this part, in which Si8–Ge10 breaks. In its place this is the structure relaxed with Si8–Ge10 held apart, from which DFT falls to the bonded side when it's let go.", "force_left_on_that_bond_eV_per_ang": 0.12, "free_energy_at_25_C_kJ_per_mol": {"ωB97M-V": 111.9, "PBE0-D3(BJ)": 119.8, "r²SCAN-D4": 113.4, "LC-ωPBE-D3(BJ)": 137.8, "ωB97M-V in C-PCM": 130.8}, "energy_without_thermal_terms_by_ωB97M-V_kJ_per_mol": 59.7, "centre": "Si8", "centre's_charge": 0.74, "centre's_neighbours": [{"atoms": "Si8–Ge10", "group": "GeH₂(Si), which leaves", "length_ang": 4.306, "bond_order": 0, "charge": -0.4}, {"atoms": "Si8–Si7", "group": "SiH₂(Si)", "length_ang": 2.357, "bond_order": 0.97, "charge": 0.19, "angle_from_the_leaving_atom": 72}, {"atoms": "Si8–Si9", "group": "SiH₂(Si)", "length_ang": 2.356, "bond_order": 0.97, "charge": 0.19, "angle_from_the_leaving_atom": 69}, {"atoms": "Si8–F11", "group": "F", "length_ang": 1.656, "bond_order": 0.59, "charge": -0.6, "hydrogen_bonds_accepted": 0, "angle_from_the_leaving_atom": 168}, {"atoms": "Si8–H26", "group": "H", "length_ang": 1.491, "bond_order": 0.92, "charge": -0.14, "angle_from_the_leaving_atom": 87}]}, {"point": "intermediate 2", "what": "an intermediate with the bond broken and a new group on the centre", "molecules": "GeSi₉H₁₆F⁻ + H₃O⁺ + 2 H₂O", "free_energy_at_25_C_kJ_per_mol": {"ωB97M-V": 84.9, "PBE0-D3(BJ)": 90.3, "r²SCAN-D4": 86.6, "LC-ωPBE-D3(BJ)": 106.9, "ωB97M-V in C-PCM": 99.8}, "energy_without_thermal_terms_by_ωB97M-V_kJ_per_mol": 41.0, "centre": "Si8", "centre's_charge": 0.7, "centre's_neighbours": [{"atoms": "Si8–Ge10", "group": "GeH₂(Si), which leaves", "length_ang": 3.682, "bond_order": 0.06, "charge": -0.29}, {"atoms": "Si8–Si7", "group": "SiH₂(Si)", "length_ang": 2.354, "bond_order": 0.96, "charge": 0.2, "angle_from_the_leaving_atom": 79}, {"atoms": "Si8–Si9", "group": "SiH₂(Si)", "length_ang": 2.353, "bond_order": 0.96, "charge": 0.21, "angle_from_the_leaving_atom": 83}, {"atoms": "Si8–F11", "group": "F", "length_ang": 1.674, "bond_order": 0.54, "charge": -0.62, "hydrogen_bonds_accepted": 0, "angle_from_the_leaving_atom": 171}, {"atoms": "Si8–H26", "group": "H", "length_ang": 1.489, "bond_order": 0.92, "charge": -0.15, "angle_from_the_leaving_atom": 69}], "imaginary_modes_counted_as_real_per_cm": ["14i", "9i"]}, {"point": "saddle 2", "what": "Between the two ends of its descents, H32 moves from O12 to Ge10.", "unstable_mode_per_cm": "1258i", "that_mode_mostly_changes": ["O12–H32", "Ge10–H32"], "free_energy_at_25_C_kJ_per_mol": {"ωB97M-V": 88.7, "PBE0-D3(BJ)": 92.6, "r²SCAN-D4": 84.6, "LC-ωPBE-D3(BJ)": 104.5, "ωB97M-V in C-PCM": 99.0}, "energy_without_thermal_terms_by_ωB97M-V_kJ_per_mol": 51.7, "centre": "Si8", "centre's_charge": 0.71, "centre's_neighbours": [{"atoms": "Si8–Ge10", "group": "GeH₂(Si), which leaves", "length_ang": 3.761, "bond_order": 0.05, "charge": -0.11}, {"atoms": "Si8–Si7", "group": "SiH₂(Si)", "length_ang": 2.358, "bond_order": 0.96, "charge": 0.2, "angle_from_the_leaving_atom": 77}, {"atoms": "Si8–Si9", "group": "SiH₂(Si)", "length_ang": 2.356, "bond_order": 0.96, "charge": 0.21, "angle_from_the_leaving_atom": 81}, {"atoms": "Si8–F11", "group": "F", "length_ang": 1.667, "bond_order": 0.55, "charge": -0.61, "hydrogen_bonds_accepted": 0, "angle_from_the_leaving_atom": 173}, {"atoms": "Si8–H26", "group": "H", "length_ang": 1.489, "bond_order": 0.92, "charge": -0.14, "angle_from_the_leaving_atom": 71}], "other_changing_bonds": [{"atoms": "Ge10–H32", "length_ang": 1.859, "bond_order": 0.54}, {"atoms": "O12–H32", "length_ang": 1.254, "bond_order": 0.38}], "other_imaginary_modes_counted_as_real_per_cm": ["36i"]}, {"point": "the products' complex", "molecules": "GeSi₉H₁₇F + 3 H₂O", "free_energy_at_25_C_kJ_per_mol": {"ωB97M-V": -8.3, "PBE0-D3(BJ)": 13.7, "r²SCAN-D4": 6.2, "LC-ωPBE-D3(BJ)": 3.6, "ωB97M-V in C-PCM": 7.1}, "energy_without_thermal_terms_by_ωB97M-V_kJ_per_mol": -46.1, "centre": "Si8", "centre's_charge": 0.73, "centre's_neighbours": [{"atoms": "Si8–Ge10", "group": "GeH₃(Si), which leaves", "length_ang": 4.782, "bond_order": 0, "charge": 0.24}, {"atoms": "Si8–Si7", "group": "SiH₂(Si)", "length_ang": 2.351, "bond_order": 0.97, "charge": 0.2}, {"atoms": "Si8–Si9", "group": "SiH₂(Si)", "length_ang": 2.351, "bond_order": 0.97, "charge": 0.2}, {"atoms": "Si8–F11", "group": "F", "length_ang": 1.657, "bond_order": 0.59, "charge": -0.57, "hydrogen_bonds_accepted": 1}, {"atoms": "Si8–H26", "group": "H", "length_ang": 1.489, "bond_order": 0.92, "charge": -0.13}], "imaginary_modes_counted_as_real_per_cm": ["13i"]}], "barrier": {"at_25_C_kJ_per_mol": {"ωB97M-V": 111.9, "PBE0-D3(BJ)": 119.8, "r²SCAN-D4": 113.4, "LC-ωPBE-D3(BJ)": 137.8, "ωB97M-V in C-PCM": 130.8}, "range_over_the_methods_kJ_per_mol": 25.9, "that_range_as_percent_of_ωB97M-V's_barrier": 23, "by_ωB97M-V_it_runs": "from the separate reactants to held point 1", "its_parts_by_ωB97M-V_kJ_per_mol": {"energy_in_a_vacuum": 116.6, "the_continuum": -56.9, "zero_point_energy": 0.9, "thermal_enthalpy": 1.1, "minus_T_times_entropy": 50.0}, "the_same_rise_by_the_structures'_B3LYP-D4_kJ_per_mol": 133.4}, "rates": [{"celsius": 25, "barrier_by_ωB97M-V_kJ_per_mol": 111.9, "log10_of_the_rate_per_second_with_1_mol_per_L_of_etchant": {"ωB97M-V": -6.8, "PBE0-D3(BJ)": -8.2, "r²SCAN-D4": -7.1, "LC-ωPBE-D3(BJ)": -11.4, "ωB97M-V in C-PCM": -10.1}, "log10_of_the_dilute_rate_constant_from_the_separate_reactants_by_ωB97M-V_L_per_mol_s": -6.8}, {"celsius": 80, "barrier_by_ωB97M-V_kJ_per_mol": 121.9, "log10_of_the_rate_per_second_with_1_mol_per_L_of_etchant": {"ωB97M-V": -5.2, "PBE0-D3(BJ)": -6.3, "r²SCAN-D4": -5.4, "LC-ωPBE-D3(BJ)": -9.0, "ωB97M-V in C-PCM": -8.0}}], "another_path": {"mechanism": "direct: no adduct of the new group was found to lie on the path", "points": ["the reactants' complex", {"point": "saddle 3", "what": "Between the two ends of its descents, Si8–F11 forms, Si8–Ge10 breaks and H31 moves from F11 to O14.", "unstable_mode_per_cm": "109i", "that_mode_mostly_changes": ["Si8–Ge10"], "free_energy_at_25_C_kJ_per_mol": {"ωB97M-V": 114.4, "PBE0-D3(BJ)": 116.2, "r²SCAN-D4": 109.4, "LC-ωPBE-D3(BJ)": 135.6, "ωB97M-V in C-PCM": 130.3}, "energy_without_thermal_terms_by_ωB97M-V_kJ_per_mol": 62.3, "centre": "Si8", "centre's_charge": 0.57, "centre's_neighbours": [{"atoms": "Si8–Ge10", "group": "GeH₂(Si), which leaves", "length_ang": 2.756, "bond_order": 0.51, "charge": -0.19}, {"atoms": "Si8–Si7", "group": "SiH₂(Si)", "length_ang": 2.354, "bond_order": 0.95, "charge": 0.19, "angle_from_the_leaving_atom": 88}, {"atoms": "Si8–Si9", "group": "SiH₂(Si)", "length_ang": 2.35, "bond_order": 0.96, "charge": 0.2, "angle_from_the_leaving_atom": 90}, {"atoms": "Si8–F11", "group": "F", "length_ang": 1.73, "bond_order": 0.46, "charge": -0.58, "hydrogen_bonds_accepted": 1, "angle_from_the_leaving_atom": 79}, {"atoms": "Si8–H26", "group": "H", "length_ang": 1.525, "bond_order": 0.79, "charge": -0.23, "angle_from_the_leaving_atom": 165}]}, "intermediate 2", "saddle 2", "the products' complex"], "barrier_at_25_C_kJ_per_mol": {"ωB97M-V": 114.4, "PBE0-D3(BJ)": 116.2, "r²SCAN-D4": 109.4, "LC-ωPBE-D3(BJ)": 135.6, "ωB97M-V in C-PCM": 130.3}}, "net_reaction": {"about": "That bond's reaction with the neutral reagent, between separate molecules in the continuum with no explicit water, each at 1 mol/L but for water, which is pure. Against eight measured equilibria, ωB97M-V's net reactions are 28 kJ/mol (109%) too favourable for the four in which HF replaces a borate's OH, and 6 (47%) off on average for the rest. Against the NBS tables (Wagman et al., J. Phys. Chem. Ref. Data 11, Suppl. 2, 1982), ωB97M-V in SMD hydrates a lone HF 14 kJ/mol (43%) too weakly, and a water 4 kJ/mol (16%) too strongly, which by itself makes the side with HF too high.", "smiles": "F + [SiH2]1[SiH]2[SiH2][SiH]3[SiH2][SiH]1[SiH2][SiH]([SiH2]2)[GeH2]3 >> F[SiH]1[SiH2][SiH]2[SiH2][SiH]([GeH3])[SiH2][SiH]([SiH2]1)[SiH2]2", "free_energy_at_25_C_kJ_per_mol": {"ωB97M-V": -42.4, "PBE0-D3(BJ)": -25.2, "r²SCAN-D4": -41.1, "LC-ωPBE-D3(BJ)": -29.5, "ωB97M-V in C-PCM": -42.1}, "energy_without_thermal_terms_by_ωB97M-V_kJ_per_mol": -67.7}, "other_saddles_or_held_points": {"about": "These are the structures' own B3LYP-D4 energies, with no thermal terms, above the reactants' complex. None is on the paths above.", "list": [{"between": ["the products' complex", "intermediate 1"], "is_a_saddle": true, "energy_kJ_per_mol": 117.8, "changing_bonds_ang": ["Si–Ge 3.60", "Ge–H 2.11", "O–H 1.07"]}]}, "starts_in_the_search": 9620, "doubts": ["Some of these results are doubtful; see the notes after them."], "series": ["MH–M′ in a ten-atom cage, as on a (111) face, in which what changes is the elements", "SiH–Ge at a corner of a ten-atom cage cut from silicon and capped with H, as on a (111) face, with Si elsewhere with each etchant"], "structures_ang": {"the separate cluster": ["Si -1.157 -1.137 -2.160", "Si 0.671 -2.024 -0.984", "Si 0.040 -2.414 1.244", "Si -0.646 -0.408 2.247", "Si -2.456 0.486 1.051", "Si -1.829 0.885 -1.177", "Si -0.043 2.409 -1.254", "Si 1.802 1.543 -0.092", "Si 2.450 -0.494 -1.059", "Ge 1.169 1.155 2.187", "H -0.777 -0.907 -3.582", "H -2.287 -2.108 -2.142", "H 1.094 -3.309 -1.613", "H 1.189 -2.989 1.999", "H -1.069 -3.408 1.279", "H -1.052 -0.662 3.660", "H -2.900 1.759 1.685", "H -3.605 -0.462 1.080", "H -2.992 1.444 -1.928", "H 0.325 2.670 -2.674", "H -0.459 3.704 -0.647", "H 2.934 2.512 -0.148", "H 3.623 -1.048 -0.326", "H 2.860 -0.278 -2.475", "H 0.742 2.484 2.850", "H 2.373 0.596 2.980"], "the reactants' complex": ["Si 0.916 2.713 2.105", "Si 2.987 1.627 1.892", "Si 3.705 1.769 -0.339", "Si 2.130 0.759 -1.755", "Si 0.064 1.842 -1.510", "Si -0.668 1.677 0.715", "Si -0.890 -0.564 1.379", "Si 1.162 -1.675 1.148", "Si 2.755 -0.626 2.515", "Ge 1.897 -1.542 -1.129", "F -2.984 -3.502 -1.199", "O -4.872 -1.792 -0.045", "O -2.037 -1.683 -2.472", "O -3.808 0.159 -1.680", "H 0.459 2.656 3.522", "H 1.059 4.148 1.730", "H 3.989 2.287 2.779", "H 5.025 1.093 -0.486", "H 3.883 3.200 -0.715", "H 2.589 0.855 -3.171", "H 0.205 3.281 -1.869", "H -0.938 1.241 -2.431", "H -1.985 2.368 0.854", "H -1.936 -1.243 0.572", "H -1.320 -0.602 2.806", "H 1.014 -3.104 1.551", "H 2.332 -0.706 3.941", "H 4.068 -1.318 2.390", "H 0.880 -2.246 -2.059", "H 3.250 -2.273 -1.289", "H -3.487 0.921 -1.175", "H -4.688 -1.662 0.898", "H -4.246 -2.490 -0.328", "H -2.545 -2.751 -1.740", "H -1.129 -1.487 -2.189", "H -4.243 -0.432 -1.018", "H -2.593 -0.898 -2.202"], "saddle 1": ["Si -1.111 -1.688 -1.046", "Si -1.363 -1.193 1.233", "Si -0.073 -2.675 2.515", "Si 2.176 -2.356 1.940", "Si 2.355 -3.126 -0.265", "Si 1.155 -1.655 -1.645", "Si 2.034 0.515 -1.425", "Si 1.237 1.646 0.470", "Si -0.666 1.007 1.683", "Ge 2.652 0.015 1.962", "F 0.287 2.846 -0.536", "O -0.909 2.758 -2.955", "O -2.543 3.173 -1.088", "O -4.090 1.202 -0.734", "H -1.690 -3.032 -1.334", "H -1.876 -0.701 -1.865", "H -2.806 -1.323 1.598", "H -0.519 -4.080 2.284", "H -0.306 -2.377 3.959", "H 3.029 -3.210 2.826", "H 3.778 -3.141 -0.715", "H 1.836 -4.517 -0.420", "H 1.283 -2.083 -3.071", "H 3.519 0.394 -1.344", "H 1.749 1.242 -2.699", "H 2.077 2.744 1.026", "H -0.385 1.102 3.145", "H -1.834 1.908 1.437", "H 2.616 0.356 3.495", "H 4.196 0.054 1.673", "H -1.873 3.174 -0.372", "H -0.745 3.506 -3.551", "H -0.178 2.774 -2.298", "H -1.980 3.022 -1.955", "H -3.163 2.350 -0.933", "H -3.748 0.418 -1.196", "H -4.122 0.948 0.203"], "intermediate 1": ["Si -1.021 -1.366 -1.158", "Si -1.276 -0.742 1.089", "Si -0.246 -2.357 2.445", "Si 2.044 -2.358 1.946", "Si 2.217 -3.173 -0.244", "Si 1.252 -1.592 -1.684", "Si 2.353 0.477 -1.485", "Si 1.719 1.698 0.417", "Si -0.303 1.349 1.554", "Ge 2.850 -0.081 1.938", "F 0.979 3.045 -0.619", "O -1.002 2.600 -2.250", "O -3.109 2.791 -0.974", "O -4.448 0.613 -0.967", "H -1.715 -2.668 -1.376", "H -1.669 -0.372 -2.057", "H -2.738 -0.670 1.401", "H -0.868 -3.695 2.220", "H -0.480 -2.002 3.874", "H 2.746 -3.296 2.876", "H 3.646 -3.363 -0.627", "H 1.541 -4.493 -0.413", "H 1.374 -2.061 -3.098", "H 3.819 0.199 -1.424", "H 2.126 1.223 -2.760", "H 2.685 2.685 0.978", "H -0.061 1.398 3.027", "H -1.326 2.403 1.279", "H 2.847 0.305 3.459", "H 4.386 -0.264 1.663", "H -2.870 2.993 -0.051", "H -0.963 3.258 -2.961", "H -0.227 2.790 -1.654", "H -2.190 2.705 -1.534", "H -3.617 1.894 -0.969", "H -4.180 0.032 -1.698", "H -4.276 0.096 -0.162"], "held point 1": ["Si 0.999 1.206 -3.362", "Si -0.300 -0.747 -3.417", "Si -2.484 -0.244 -2.723", "Si -2.537 0.512 -0.504", "Si -1.254 2.475 -0.485", "Si 0.953 2.108 -1.197", "Si 2.066 0.651 0.276", "Si 2.279 -1.544 -0.555", "Si 0.658 -2.398 -2.038", "Ge -1.686 -1.143 1.078", "F 3.677 -1.515 -1.441", "O -0.967 1.413 3.629", "O 0.804 -2.098 3.145", "O 1.072 0.096 4.324", "H 2.404 0.910 -3.763", "H 0.452 2.194 -4.335", "H -0.318 -1.282 -4.812", "H -3.039 0.764 -3.676", "H -3.311 -1.477 -2.882", "H -3.951 0.975 -0.294", "H -1.838 3.546 -1.347", "H -1.177 3.042 0.896", "H 1.698 3.403 -1.192", "H 1.424 0.646 1.613", "H 3.469 1.131 0.456", "H 2.547 -2.504 0.553", "H 1.391 -3.373 -2.899", "H -0.383 -3.151 -1.293", "H -2.896 -2.158 0.836", "H -2.410 -0.410 2.319", "H 1.873 0.544 3.999", "H -0.759 2.126 3.001", "H -1.527 0.786 3.120", "H 0.192 -1.907 2.383", "H 1.627 -2.419 2.739", "H 0.250 0.673 4.026", "H 1.003 -0.833 3.823"], "intermediate 2": ["Si -0.231 -0.079 -3.679", "Si 1.735 -1.106 -2.918", "Si 1.215 -3.106 -1.801", "Si -0.126 -2.664 0.068", "Si -2.108 -1.717 -0.746", "Si -1.668 0.299 -1.867", "Si -0.718 1.888 -0.417", "Si 1.635 1.912 -0.330", "Si 2.940 0.411 -1.586", "Ge 0.902 -1.112 1.638", "F 2.023 3.403 -0.987", "O -0.827 0.521 3.806", "O -3.191 0.437 2.789", "O 0.120 2.899 3.513", "H 0.091 1.212 -4.353", "H -0.903 -0.952 -4.684", "H 2.594 -1.421 -4.100", "H 2.495 -3.745 -1.377", "H 0.588 -4.029 -2.796", "H -0.494 -3.977 0.689", "H -3.040 -1.410 0.383", "H -2.856 -2.619 -1.670", "H -2.952 0.871 -2.372", "H -1.250 1.693 0.957", "H -1.160 3.242 -0.867", "H 2.124 2.059 1.068", "H 3.865 -0.317 -0.675", "H 3.794 1.226 -2.504", "H 2.375 -1.700 1.552", "H 1.128 -0.035 0.450", "H -1.772 0.490 3.407", "H -0.238 -0.074 3.201", "H -0.461 1.474 3.706", "H -3.817 -0.062 3.340", "H -3.173 -0.036 1.939", "H 0.493 3.262 4.333", "H 0.866 2.863 2.891"], "saddle 2": ["Si -0.190 -0.060 -3.668", "Si 1.774 -1.049 -2.854", "Si 1.277 -3.054 -1.735", "Si -0.172 -2.662 0.063", "Si -2.135 -1.733 -0.819", "Si -1.680 0.304 -1.894", "Si -0.789 1.914 -0.429", "Si 1.565 2.022 -0.329", "Si 2.923 0.496 -1.503", "Ge 0.803 -1.097 1.629", "F 1.919 3.493 -1.027", "O -0.862 0.259 3.876", "O -3.279 0.331 2.718", "O 0.165 2.724 3.683", "H 0.132 1.232 -4.338", "H -0.823 -0.949 -4.684", "H 2.668 -1.361 -4.010", "H 2.554 -3.649 -1.246", "H 0.707 -4.007 -2.734", "H -0.519 -3.969 0.700", "H -3.132 -1.489 0.265", "H -2.785 -2.645 -1.805", "H -2.957 0.859 -2.435", "H -1.325 1.711 0.943", "H -1.257 3.255 -0.889", "H 2.029 2.203 1.074", "H 3.810 -0.211 -0.540", "H 3.804 1.304 -2.398", "H 2.260 -1.664 1.804", "H 1.115 0.021 0.530", "H -1.776 0.296 3.467", "H -0.173 -0.348 3.022", "H -0.500 1.192 3.843", "H -3.254 1.067 2.084", "H -3.378 -0.459 2.160", "H 0.629 3.022 4.482", "H 0.850 2.702 2.994"], "saddle 3": ["Si -1.249 1.595 3.548", "Si -0.788 -0.701 3.440", "Si -2.436 -1.785 2.172", "Si -2.380 -0.918 0.000", "Si -2.998 1.334 0.163", "Si -1.341 2.470 1.376", "Si 0.793 2.320 0.392", "Si 1.925 0.273 0.655", "Si 1.359 -1.022 2.533", "Ge -0.092 -0.918 -0.796", "F 2.819 -0.479 -0.621", "O 1.269 1.439 -3.857", "O 1.459 -2.647 -3.733", "O 2.776 -0.522 -3.239", "H -2.544 1.827 4.252", "H -0.188 2.288 4.334", "H -0.778 -1.259 4.826", "H -2.154 -3.251 2.168", "H -3.766 -1.601 2.823", "H -3.378 -1.643 -0.848", "H -4.314 1.525 0.841", "H -3.113 1.944 -1.193", "H -1.695 3.921 1.454", "H 1.601 3.451 0.950", "H 0.650 2.613 -1.065", "H 3.256 0.830 1.152", "H 2.338 -0.790 3.642", "H 1.497 -2.465 2.173", "H -0.304 -0.292 -2.231", "H 0.133 -2.435 -1.199", "H 2.830 -0.484 -2.246", "H 1.011 1.452 -4.794", "H 0.447 1.256 -3.369", "H 0.893 -2.759 -2.945", "H 2.013 -3.444 -3.765", "H 2.180 0.271 -3.530", "H 2.269 -1.394 -3.465"]}, "notes_on_the_results": {"doubts": ["The highest point of the climb is held point 1, and no saddle, so the barrier is only a rough one."]}, "run_times": ["search by a learned potential (OrbMol-v2) plus a model of solvation (37 atoms): 973 s on 32 vCPUs (AMD EPYC).", "convergence of saddles, with the descents to their ends, by B3LYP-D4 in C-PCM water, in PySCF, 5 runs (37 atoms): 1,925 to 2,753 s each on 16 vCPUs (AMD EPYC, Intel Xeon).", "relaxation of the lowest candidates by B3LYP-D4 in C-PCM water, in PySCF, 8 runs (26 to 37 atoms): 74 to 5,415 s each on 16 vCPUs (AMD EPYC, Intel Xeon).", "vibrations by B3LYP-D4 in C-PCM water, in PySCF, 18 runs (26 to 37 atoms): 820 to 2,736 s each on 32 vCPUs (AMD EPYC, Intel Xeon).", "def2-TZVPD single points in PySCF, in four functionals in SMD water, and in ωB97M-V also in C-PCM and a vacuum, 9 runs (37 atoms): 633 to 1,105 s each on 16 vCPUs (AMD EPYC, Intel Xeon).", "search by a learned potential (OrbMol-v2) plus a model of solvation, 3 runs (11 to 28 atoms): 41 to 443 s each on 16 vCPUs (AMD EPYC).", "relaxation of the lowest candidates by B3LYP-D4 in C-PCM water, in PySCF, 2 runs (2 to 11 atoms): 12 to 117 s each on 4 vCPUs (AMD EPYC).", "vibrations by B3LYP-D4 in C-PCM water, in PySCF, 2 runs (2 to 11 atoms): 7 to 113 s each on 4 vCPUs (AMD EPYC).", "search by a learned potential (OrbMol-v2) plus a model of solvation (2 atoms): 11 s on 4 vCPUs (AMD EPYC).", "def2-TZVPD single points in PySCF, in four functionals in SMD water, and in ωB97M-V also in C-PCM and a vacuum, 2 runs (26 to 28 atoms): 373 to 786 s each on 8 vCPUs (AMD EPYC, Intel Xeon).", "def2-TZVPD single points in PySCF, in four functionals in SMD water, and in ωB97M-V also in C-PCM and a vacuum, 2 runs (2 to 11 atoms): 11 to 71 s each on 4 vCPUs (AMD EPYC)."]}